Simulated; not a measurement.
{"formula": "Ba2Sr3InAl5", "space_group": "P-6m2", "property": "Bader charges", "method": {"name": "r²SCAN, with Bader's analysis of the density", "program": "our DFT code", "known_error": "In our tests on over 100 crystals, our DFT code's and VASP's mean charges of an element differed by 0.01 e in the median, and by about 0.3 e at most, in perchlorates, where our DFT code's match a calculation with all the electrons."}, "notes": ["Sites are numbered by element in the order of the structure's list, and are given only where an element's atoms differ by 0.05 e or more.", "A Bader charge is not an oxidation state: in a salt it's usually smaller, and in an alloy it also counts how the atoms share the space.", "Our own script averages the atoms' charges, and gives any maximum of the density on a bond between two like atoms of a non-metal or metalloid to those atoms.", "Electrons between the atoms, as in an electride, count as an atom's unless the density has a maximum there."], "caution": "The crystal's structure or ground state is in some doubt; see the notes after the results.", "structure": {"cell": {"a": 6.024, "c": 10.857}, "sites": [["Ba", "2g", 0, 0, 0.328], ["Sr", "1c", "1/3", "2/3", 0], ["Sr", "2i", "2/3", "1/3", 0.1973], ["In", "1a", 0, 0, 0], ["Al", "2h", "1/3", "2/3", 0.3176], ["Al", "3k", 0.5117, 0.4883, 0.5]], "relaxed_in": "r²SCAN", "starting_structure": "a calculated one from the Open Quantum Materials Database"}, "values": {"mean_charges_e": {"Ba": 0.99, "Sr": 1.24, "In": -2.22, "Al": -0.7}, "charges_of_unlike_sites_e": {"Al1": -0.97, "Al2": -0.51}, "mean_basin_volumes_Å3": {"Ba": 28.8, "Sr": 24.7, "In": 64.9, "Al": 28.9}}, "ground_state": {"method": "r²SCAN", "program": "our DFT code", "energy_above_hull_meV_per_atom": 24, "magnetic_order": "none"}, "notes_on_the_results": {"notes": ["The remaining notes are on the crystal's structure and ground state.", "The crystal lies 24 meV per atom above another structure of this formula, one from OQMD in space group P-6m2 too but with its atoms arranged differently."]}, "run_times": {"this_property": ["Our DFT code, r²SCAN single point with Bader charges (11 atoms, 320 k-points): 29 s on 4 vCPUs (AMD EPYC)."]}}